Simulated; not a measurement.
{"formula": "K2Sb(CO3)(PO4)", "space_group": "P2_1/m", "property": "lattice thermal conductivity", "of": {"temperature_K": 600}, "method": {"name": "the phonons' Boltzmann equation by relaxation times, with three-phonon and isotope scattering, and wave-like tunnelling between branches, on forces from r²SCAN", "program": "The DFT code and phono3py 4.13, with our own scripts for the force constants", "known_error": "In our tests near 300 K, some in PBEsol, crystals that were too anharmonic for this method or had imaginary modes came out at 0.3 to 4 times the measured value."}, "notes": ["The crystal is taken as perfectly ordered, and any mixing of its elements on one kind of site, as in a solid solution, would usually lower the conductivity, and greatly if their masses differ widely.", "An element's sites are numbered in the order in which the structure lists them.", "Wavevectors q are in the reciprocal axes of the conventional cell.", "The values leave out spin–orbit coupling.", "The remaining notes are on the crystal's structure and ground state.", "The gap in r²SCAN is typically 20 to 30% too narrow, by our tests."], "caution": "Some of these results are doubtful; see the notes after them.", "structure": {"cell": {"a": 6.225, "b": 6.831, "c": 9.77, "beta": 94.42}, "sites": [["K", "4f", 0.278, 0.0086, 0.2266], ["Sb", "2e", 0.1631, 0.25, 0.6183], ["C", "2e", 0.2419, 0.25, 0.8894], ["P", "2e", 0.7739, 0.25, 0.4025], ["O", "2e", 0.0542, 0.25, 0.8121], ["O", "2e", 0.2468, 0.25, 0.0158], ["O", "2e", 0.4072, 0.25, 0.8166], ["O", "2e", 0.5342, 0.25, 0.373], ["O", "2e", 0.8317, 0.25, 0.5643], ["O", "4f", 0.112, 0.5682, 0.6545]], "relaxed_in": "r²SCAN", "starting_structure": "a calculated one from the Materials Project"}, "values": {"conductivity_W_per_m_K": null}, "ground_state": {"method": "r²SCAN", "program": "dft", "energy_above_hull_meV_per_atom": 0, "magnetic_order": "none"}, "notes_on_the_results": {"notes": ["The conductivity isn't settled, since the fitted force constants give imaginary phonons, among them one of 15i cm⁻¹ at q = (1/2, 0, 1/2) (in the Brillouin zone of P2_1/m), with 53% of its kinetic energy on Sb, 23% on O (11% on O6) and 20% on K, so the crystal may be unstable at 0 K in this method, though the error from the fit or the k-points can be as large in a soft mode.", "With the imaginary modes simply left out, phono3py gives 0.88 W/(m K) at 600 K, as a mean over directions, with principal values from 0.55 to 1.3. That is by relaxation times and tunnelling, and without four-phonon scattering. It may be far off, and counts as no value. In our test in DFT, five real crystals with modes of up to 110i cm⁻¹ came out at 0.3 to 1.9 times their measured conductivities.", "In its harmonic spectrum, by frozen waves, a mode at Γ or on the zone's boundary is too soft, beside the calculation's noise, to be sure of its frequency or that it's real."]}, "run_times": {"this_property": ["Drawing of randomly displaced supercells: 2 s on 4 vCPUs (Intel Xeon).", "r²SCAN single point, 70 runs: from 5 s (72 atoms, 4 k-points) to 59 s (120 atoms, 4 k-points) on 16 vCPUs, summing to 22 min.", "r²SCAN single point, 4 runs (72 atoms, 2 k-points): 28 to 31 s each on 4 vCPUs (Intel Xeon), summing to 1.9 min.", "r²SCAN DFPT permittivity and Born charges with their ground state (24 atoms, 24 k-points, further k-points of its own for the field's response): 47 s on 16 vCPUs (Intel Xeon).", "phono3py, harmonic phonons, after a fit of force constants to given forces (24 atoms, 245 q-points): 4.5 min on 16 vCPUs (AMD EPYC).", "phono3py, phonon Boltzmann transport by relaxation times with three-phonon scattering, after a fit of force constants to given forces (24 atoms, 245 q-points): 7.8 min on 16 vCPUs (AMD EPYC).", "Together these used 9.6 vCPU-hours."]}}